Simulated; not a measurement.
{"step": "AlH(CH3O)* → Al(CH3O)* + H*", "face": "Al₃Ta(110)", "about": "Part of a network of reactions for the thermal atomic layer deposition of Al3Ta on itself. The slab was cut from the crystal at rev-vdW-DF2's lattice (a = 3.846, c = 8.550 Å), and is 8.1 Å thick, with its lowest 57% of atoms held and Al outermost. In rev-vdW-DF2 it had the lowest surface energy of 23 endings of 9 low-index faces that aren't polar, each in its smallest cell, at chemical potentials midway between those of the film's equilibria with its two neighbouring solids. In rev-vdW-DF2's tests of this slab with Cl, CO and an adatom, a finer k-mesh than the energies' moved an energy of adsorption by up to 0.01 eV (0.7%), a wider cell (where the site was the same) by 0.01 eV (0.6%), and more held layers by 0.04 eV (2.3%), where the percentages are of those energies' mean size.", "method": "Plane-wave PAW DFT in our DFT code. rev-vdW-DF2 made the structures and vibrations, from starts that learned potentials proposed, and r²SCAN+rVV10, optB88-vdW and RPBE are single points on those structures. optB88-vdW is close kin to rev-vdW-DF2, so their agreement shows little, and RPBE has no dispersion, so it binds large fragments too weakly. A star marks what is adsorbed. Each fragment is alone in its cell on a clean face, where a film that grows is crowded and rough. Energies are electronic, with no zero-point energy unless they say so. The slab is Al66Ta18, with its lowest 48 atoms held, in a cell of 1.40 nm² by 25 Å, with a dipole correction. Its k-mesh is 2×2 shifted for structures and 3×3 for energies, which are extrapolated from a Gaussian smearing of 0.2 eV. Each energy had a search for lower electronic states. rev-vdW-DF2's also tested for a magnet, and the other methods have spin only where it found one. Wavenumbers are with the slab held still, so by the reduced mass the stretch of a bond to one of its atoms is too low, by up to about half where that atom is much the lighter. Reactants and products are each at their lowest found, and apart, from runs that aren't among those timed here. Atoms count as bonded within 1.22 times the sum of their covalent radii plus 0.1 Å, and hollows of different stacking aren't told apart.", "search": "The learned potential PET-MAD began 18 scans and 40 guesses with the bonds half made, and refined the lowest, which it also tried at 24 other places. Another learned potential climbed from 32 copies of the lowest tops. DFT tried 4 of the lowest paths, and a lower one may exist. Moves between sites and conformers are taken to be faster than the step. One calculator jumped between all these structures, which is the likely cause of any warning on its trajectory's energy.", "known_errors": ["Against 15 barriers of small molecules on Ru, Rh, Ir and NiAl, derived from measurements (three are those of functionals that match molecular beams, one of them RPBE), the mean absolute error was 0.41 eV (46% of the mean size) in rev-vdW-DF2, 0.50 (55%) in r²SCAN+rVV10, 0.35 (39%) in optB88-vdW and 0.16 (18%) in RPBE. On average rev-vdW-DF2 put the 7 from the gas 0.56 eV (77%) too low, the 5 splittings on the surface 0.29 eV (31%) too low and the 3 recombinations 0.28 eV (22%) too high. In rev-vdW-DF2, 29 differences between them of over 0.2 eV (0.87 on average) were 58% off, and 86% had the right sign. So rev-vdW-DF2 missed our pass mark (0.2 eV and 25%, with differences under 50% off and 85% right in sign). RPBE met it. Trends between faces are barely tested. No measured case had a halogen, a precursor or a large ligand, or was on Mo or a silicide.", "In all 26 whole reactions that were checked against tabulated enthalpies (of metal halides, carbonyls and RuO₄), all four methods put the way from the gaseous precursor to the film too far uphill, by a mean 1.6 to 1.9 eV a molecule (47% to 57% of the mean size). Their spread doesn't show this error, and how it's shared among the steps is unknown.", "A random 162 steps were searched again on PET-MAD alone, about three times as hard and from another seed. In rev-vdW-DF2 its top was over 0.1 eV lower (about 14% of a typical barrier) in 24, and that much higher in 11. Only 10 of the lower ones were converged saddles that lead to the products, and those were at most 0.5 eV lower.", "As a test of the program alone, VASP made r²SCAN+rVV10 single points on the same structures for 1099 steps of smaller fragments without spin. Its barriers differed from our DFT code's by a mean 0.004 eV (0.6% of their mean size), and by at most 0.03."], "outcome": "The top is a saddle that was converged on DFT's forces, with a negative curvature along its mode. DFT relaxations from its two sides gave the structures before and after it. Those could stop at 0.05 eV/Å, so either may be a shelf and no true minimum. The saddle's mode hardly changes the reacting Al–H distance, so it's mainly another motion, such as a turn, a slide or an approach to the slab.", "top_above_the_reactants_eV": {"rev-vdW-DF2": 0.78, "r²SCAN+rVV10": 0.88, "optB88-vdW": 0.79, "RPBE": 0.84, "range": "0.10 eV, 12% of their mean size (0.10 eV without RPBE)"}, "reaction_energy_eV": {"rev-vdW-DF2": 0.82, "r²SCAN+rVV10": 0.92, "optB88-vdW": 0.84, "RPBE": 0.85, "range": "0.10 eV, 12% of their mean size (0.10 eV without RPBE)", "signs": "agree"}, "rates": {"about": "By transition-state theory, at kT/h over the highest in free energy of the top and the two sides, with no tunnelling, diffusion or count of equivalent paths. Where two fragments meet, a constant is per site, and is to be multiplied by both coverages. The adsorbate's atoms vibrate harmonically on a rigid slab, with imaginary modes and those under 50 cm⁻¹ raised to that, which understates the entropy of what is loosely bound.", "°C": [200, 300, 400], "forward": {"rev-vdW-DF2_zero_point_change_to_the_top_eV": -0.03, "rev-vdW-DF2_prefactor_over_the_top_at_300_°C_per_s": "2.5e+12", "log10_rate_constant_per_s": {"rev-vdW-DF2": [4.1, 5.7, 6.8], "r²SCAN+rVV10": [3.0, 4.7, 6.0], "optB88-vdW": [3.9, 5.5, 6.6], "RPBE": [3.7, 5.2, 6.3], "range": [1.1, 1.0, 0.8], "range_without_RPBE": [1.1, 1.0, 0.8]}}, "backward": {"rev-vdW-DF2_zero_point_change_to_the_top_eV": -0.01, "rev-vdW-DF2_prefactor_over_the_top_at_300_°C_per_s": "6.0e+12", "log10_rate_constant_per_s": {"rev-vdW-DF2": [13.0, 13.1, 13.1], "r²SCAN+rVV10": [13.0, 13.1, 13.1], "optB88-vdW": [13.0, 13.1, 13.1], "RPBE": [12.9, 12.9, 12.9], "range": [0.1, 0.2, 0.2], "range_without_RPBE": [0.0, 0.0, 0.0]}}}, "in_rev-vdW-DF2": {"apart": {"AlH(CH3O)*": "Al to 4 Al and 1 Ta; O to 1 Al", "Al(CH3O)*": "Al to 4 Al and 1 Ta; O to 1 Al", "H*": "H to 2 Al"}, "along_the_path": {"before": {"eV_against_the_top_on_the_structures_mesh": -0.45, "parting_Al1–H7_Å": 1.74, "bonded": "Al to 4 Al and 1 Ta; O to 1 Al; H to 1 Al"}, "top": {"eV_against_the_top_on_the_structures_mesh": 0.0, "parting_Al1–H7_Å": 3.21, "bonded": "Al to 4 Al and 1 Ta; O to 1 Al; H to 1 Al"}, "after": {"eV_against_the_top_on_the_structures_mesh": -0.05, "parting_Al1–H7_Å": 3.27, "bonded": "Al to 4 Al and 1 Ta; O to 1 Al; H to 2 Al"}}, "at_the_top": {"bonds_to_the_slab_Å": {"Al1–Al(s)": [2.48, 2.71, 2.96, 3.04], "Al1–Ta(s)": [2.63], "O6–Al(s)": [1.94], "H7–Al(s)": [1.65]}, "own_bonds_Å": {"C2–H3": 1.1, "C2–H4": 1.1, "C2–H5": 1.1, "Al1–O6": 1.83, "C2–O6": 1.44}, "bader_charge_e": -1.12, "bader_charges_e": {"Al1": 0.58, "C2": 0.47, "H3": 0.02, "H4": 0.03, "H5": 0.02, "O6": -1.48, "H7": -0.75}, "work_function_eV": {"clean": 4.01, "with_it": 3.77}, "d_band_centre_of_the_bonded_atoms_when_clean_eV": 0.47, "largest_move_of_a_slab_atom_Å": 0.48, "wavenumbers_cm-1": "184i 65 107 115 146 187 233 260 332 511 639 1020 1133 1155 1418 1436 1449 1592 2922 2997 3015", "structure_Å": "Al1 0.00 0.00 1.16; C2 1.08 -2.04 3.15; H3 1.37 -1.21 3.80; H4 0.22 -2.58 3.57; H5 1.93 -2.74 3.04; O6 0.74 -1.53 1.85; H7 -1.39 -2.88 1.49; Ta(s) -0.83 -0.32 -1.32; Al(s) 1.90 -0.23 -1.10; Al(s) -2.09 1.86 -0.02; Al(s) 0.54 -2.46 0.17; Al(s) 0.68 2.22 0.30; Al(s) -2.21 -2.46 0.13"}}, "notes": ["In rev-vdW-DF2, r²SCAN+rVV10, optB88-vdW the top lies below the reactants or the products, so the barrier is only the rise to the higher of those."], "run_times": ["a search for a fragment's poses with the learned potential PET-MAD (91 atoms): 661 s on 16 vCPUs (AMD EPYC).", "a search for a step's saddles with the learned potential PET-MAD (91 atoms): 585 s on 16 vCPUs (AMD EPYC).", "rev-vdW-DF2 search for a saddle and its ends in our DFT code, with the learned potential PET-MAD choosing the steps, 2 runs (91 atoms): 374 to 1,296 s each on 16 vCPUs (AMD EPYC, Intel Xeon).", "rev-vdW-DF2 relaxation of a slab in our DFT code (84 atoms): 35 s on 16 vCPUs (AMD EPYC).", "rev-vdW-DF2 single point on a slab in our DFT code, with a search for lower electronic states, 3 runs (84 to 91 atoms): 18 to 337 s each on 16 vCPUs (AMD EPYC, Intel Xeon).", "r²SCAN+rVV10 single point on a slab in our DFT code, with a search for lower electronic states, 2 runs (84 to 91 atoms): 126 to 478 s each on 16 vCPUs (AMD EPYC, Intel Xeon).", "optB88-vdW single point on a slab in our DFT code, with a search for lower electronic states, 2 runs (84 to 91 atoms): 29 to 92 s each on 16 vCPUs (AMD EPYC, Intel Xeon).", "RPBE single point on a slab in our DFT code, with a search for lower electronic states, 2 runs (84 to 91 atoms): 28 to 93 s each on 16 vCPUs (AMD EPYC).", "searches for saddles and their ends with a learned potential, and not DFT (91 atoms): 22 s on one shared H100.", "rev-vdW-DF2 force constants of an adsorbate by finite differences in our DFT code, 2 runs (91 atoms): 255 to 525 s each on 16 vCPUs (AMD EPYC)."]}